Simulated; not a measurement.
{"formula": "PtOF2", "space_group": "Pca2_1", "property": "effective masses", "method": {"name": "r²SCAN+rVV10 without spin–orbit coupling or phonons, as the bare bands' conductivity masses, averaged over each edge's carriers at 300 K", "program": "The DFT code and BoltzTraP2 26.3.1"}, "notes": ["The layers lie in the ac plane.", "A carrier's mass is the harmonic mean over directions.", "The distance to the next band is the least at one k-point, among the states within 0.1 eV of the edge.", "Spin–orbit coupling on its heavy atoms can change the masses markedly.", "Coordinates of k are in the reciprocal axes of the conventional cell.", "The remaining notes are on the crystal's structure and ground state.", "With spin–orbit coupling a gap in r²SCAN+rVV10 is usually too narrow, so it needn't be nearer the real one than the gap without."], "caution": "Some of these results are doubtful; see the notes after them.", "structure": {"cell": {"a": 4.895, "b": 7.478, "c": 4.938}, "sites": [["Pt", "4a", 0.007, 0.1625, 0], ["O", "4a", 0.1461, 0.0721, 0.3508], ["F", "4a", 0.1541, 0.3816, 0.1218], ["F", "4a", 0.1644, 0.7339, 0.1675]], "relaxed_in": "r²SCAN+rVV10", "starting_structure": "a calculated one from the Open Quantum Materials Database"}, "values": {"electron_mass_mₑ": 2.2, "electron_masses_by_direction_mₑ": {"along a": 1.6, "along c": 2.0, "along b": 3.8}, "electron_mass_within_layers_mₑ": 1.8, "electron_density_of_states_mass_mₑ": 2.2, "effective_density_of_conduction_states_at_300_K_per_cm3": 8e+19, "conduction_bottom_at": "Γ", "distance_to_the_next_conduction_band_eV": 0.06, "hole_mass_mₑ": 10, "hole_masses_by_direction_mₑ": {"along a": 7.1, "along c": 9.8, "along b": 23}, "hole_mass_within_layers_mₑ": 8.2, "hole_density_of_states_mass_mₑ": 11, "effective_density_of_valence_states_at_300_K_per_cm3": 9.7e+20, "valence_top_at": "zone-boundary point k = (0, 0.5, 0)", "distance_to_the_next_valence_band_eV": 0.04}, "ground_state": {"method": "r²SCAN+rVV10", "program": "dft", "energy_above_hull_meV_per_atom": 40, "magnetic_order": "none"}, "notes_on_the_results": {"notes": ["The gap of these bands, 1.02 eV, is well under HSE06's with spin–orbit coupling, 2.24, so their edges may be other states than the real ones, or have other shapes.", "The remaining notes are on the crystal's structure and ground state.", "In our tests on compounds of Rh, Ir, Pd, Pt or Au with oxygen or a halogen, so narrow a gap in r²SCAN+rVV10 was typically 45 to 65% narrower than HSE06's, which may itself be too wide."], "on_the_method": {"known_error": "We have no test on bands as narrow as its holes', whose masses depend strongly on the functional, and whose real carriers often hop as small polarons."}}, "run_times": {"this_property": ["r²SCAN+rVV10 single point with band energies, 5 runs (16 atoms, 75 k-points): from 11 s (bands at 64 k-points) to 26 s (bands at 285 k-points) on 16 vCPUs (AMD EPYC), summing to 93 s.", "BoltzTraP2, band interpolation and Boltzmann transport (16 atoms, 7 bands, 517 irreducible k-points): 10 s on 4 vCPUs (AMD EPYC).", "Together these used 25 vCPU-minutes."]}}